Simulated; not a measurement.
{"formula": "Y2MoO3(SeO3)3", "space_group": "P-1", "property": "point defect", "of": {"defect": "Mg on Y's site", "site": ["Y", "2i", 0.2676, 0.3608, 0.4909]}, "method": {"name": "r²SCAN supercell at one k-point, searched from several starting structures in PBEsol, relaxed in VASP, given its energies by single points in our DFT code, corrected for its size, and set against HSE06's band edges", "program": "VASP 6.6.1 for the supercells' structures, with our DFT code for their energies, our DFT code for the band edges and the permittivity, and pydefect 0.10.1 for the correction", "known_error": "Twenty-four acceptors' levels were 0.26 eV from measured ones on average, and mostly too deep, and localised holes were up to 0.8 eV too deep; formation energies were 0.5 eV off for Schottky and Frenkel pairs, nearly all in halides, and a like calculation of neutral oxygen vacancies was 0.8 eV off. All those tests but the oxygen vacancies' had VASP's energies for the supercells, and not our DFT code's. The cells weren't relaxed again in our DFT code, which would usually change the energies only slightly."}, "notes": ["Only the nearest neighbours are listed, so longer bonds may be left out. In such a compound of Mo, HSE06's gap may be too wide as well as too narrow, and the levels' depths err with it. The edges' error also passes into the formation energies of charged states, and of those with a shallow or localised carrier.", "The remaining notes are on the crystal's structure and ground state.", "In a wide-gap oxide of Ti, V, Nb, Ta, Mo or W, the gap in r²SCAN is typically 0 to 15% below the measured edge of absorption, by our tests."], "caution": "Some of these results are doubtful; see the notes after them.", "values": {"host_band_gap_eV": 4.18, "stable_charges": null, "transition_levels": [{"charges": "+2/+1", "above_valence_band_eV": null, "below_conduction_band_eV": null}, {"charges": "+1/0", "above_valence_band_eV": null, "below_conduction_band_eV": null}, {"charges": "0/-1", "above_valence_band_eV": 1.12, "below_conduction_band_eV": 3.06, "kind": "hole localised at the defect"}], "formation_energy_with_fermi_level_at_valence_band_top_eV": {"+2": null, "+1": null, "0": 1.88, "-1": 3.0}, "formation_energy_with_fermi_level_in_mid_gap_eV": 0.91, "growth_for_these_energies": {"favours_the_defect": "most", "chemical_potentials_from_elements_at_0_K_eV": {"Mg": -5.57, "Y": -9.32}, "in_equilibrium_with": ["O₂ gas at 1000 K and 1 bar", "solid MoO₃ from the Materials Project", "solid MgMoO₄ from the Materials Project", "solid MgSe₂O₅ from the Materials Project"]}, "unpaired_electrons": {"+2": null, "+1": 0, "0": 1, "-1": 0}}, "structure": {"cell": {"a": 6.513, "b": 7.086, "c": 10.783, "alpha": 84.84, "beta": 73.19, "gamma": 86.46}, "sites": [["Y", "2i", 0.2027, 0.1825, 0.1686], ["Y", "2i", 0.2676, 0.3608, 0.4909], ["Mo", "2i", 0.2782, 0.1077, 0.7946], ["Se", "2i", 0.2026, 0.6604, 0.2167], ["Se", "2i", 0.2123, 0.8599, 0.5064], ["Se", "2i", 0.3424, 0.6368, 0.8578], ["O", "2i", 0.0402, 0.1916, 0.393], ["O", "2i", 0.0593, 0.8723, 0.1959], ["O", "2i", 0.0816, 0.6001, 0.3816], ["O", "2i", 0.1, 0.4996, 0.149], ["O", "2i", 0.1775, 0.8287, 0.8208], ["O", "2i", 0.2133, 0.1665, 0.9549], ["O", "2i", 0.2817, 0.0381, 0.5831], ["O", "2i", 0.3062, 0.3255, 0.7011], ["O", "2i", 0.3585, 0.662, 0.5403], ["O", "2i", 0.4269, 0.3453, 0.2706], ["O", "2i", 0.4499, 0.7282, 0.9617], ["O", "2i", 0.4533, 0.9752, 0.2323]], "relaxed_in": "r²SCAN", "starting_structure": "a measured one from the Crystallography Open Database"}, "ground_state": {"method": "r²SCAN", "program": "our DFT code", "energy_above_hull_meV_per_atom": 0, "magnetic_order": "none"}, "notes_on_the_results": {"notes": ["Charges from +3 to −1 were calculated, in a supercell of 108 atoms whose images lie 9.9 Å apart. There, at one mean-value k-point, away from Γ, VASP relaxed 20 defect structures with PBEsol, and then, with r²SCAN, the best at each charge that the defect held. A relaxation stops, often at its first step in the second functional, once it is predicted to gain under 4 meV more in the first or 8 meV in the second, and that gain is counted. One that runs out of steps may have up to 50 meV left. The size correction (after Kumagai and Oba) uses a static permittivity of 9.2 to 13.0 by axis. Of two sites it is on the one that is lowest at a charge of −1, by 0.10 eV in PBEsol. Its other charges were started only there, and on another site its levels may differ.", "Aligned by the mean electrostatic potential, HSE06's valence-band top lies 0.60 eV below r²SCAN's, and its conduction-band bottom 0.36 eV above r²SCAN's, whose gap is 3.22 eV with the supercell's settings. Unless it is said below, a deep level stays put while those edges move, so its depth changes by that edge's shift.", "The formation energies and levels are from single points in our DFT code with r²SCAN, at the same k-point, on the structures that VASP relaxed: the perfect cell's and the defect's at charges of +3, +2, +1, 0 and −1, and also as the trapped hole distorts it. The elements' energies are our DFT code's too, as the chemical potentials are. The structures, the spins, the orbitals that decide which states count and the relaxation that follows a capture are VASP's. So are r²SCAN's own gap and band edges above, and the energy by which the perfect crystal traps a carrier, which therefore compares only roughly with the energies here.", "At the level (0/−1) the hole is localised on and around one Se (one with 3 O neighbours). Its energy is taken from the orbital that it empties, in the distorted cell with that orbital filled, since r²SCAN would spread it out, and moves with the valence-band top from r²SCAN to HSE06. In our tests holes that spread this far over their neighbours came out 0.2 to 0.3 eV too deep in a cell of the usual size.", "At a charge of −1, it has 7 O at 2.20 to 2.58 Å, where Y had 8 O at 2.31 to 2.47 Å (of which 1 O is now 2.71 Å away). At a charge of +2, with one unpaired electron and 89% of the atoms' spin on two O, it has 6 O at 2.05 to 2.59 Å, where Y had 8 O at 2.31 to 2.47 Å (of which 2 O are now 2.78 to 3.37 Å away), and lies 0.7 Å off the site, and one O atom has moved 1.4 Å off its site, and two O have formed a bond of 1.33 Å. At a charge of 0 the defect has the localised hole. 27% of its orbital is on one Se, with 51% in all on three O nearby. The Se's 3 bonds to O, of 1.71 to 1.74 Å, shorten by 0.05 Å. Farther out, one Mg at 3.53 Å moves most, by 0.22 Å outwards.", "At a charge of +1 it or the atoms near it can rearrange, but the best such structure that was found misses being stable by 0.44 eV where it comes nearest: it has 6 O at 2.06 to 2.46 Å, where Y had 8 O at 2.31 to 2.47 Å (of which 2 O are now 2.74 to 3.14 Å away), and lies 0.5 Å off the site, and one O atom has moved 1.2 Å off its site, and two O have formed a bond of 1.44 Å.", "The following capture's numbers are only for information, and aren't settled, since the carrier is loosely trapped, and in GaN such a one's emission came out 0.8 eV too low. At a charge of 0 the defect can capture an electron from the conduction-band bottom, which frees 3.06 eV. The atoms then move, by 3.0 amu^½ Å in mass-weighted distance, and give 0.94 eV to phonons, so the emission peaks at 2.12 eV. Of that relaxation, 0.24 eV is the correction for the cell's size, mostly for the ions' polarisation beyond it. The motion and its forces are only those within the cell. By the forces that set off that motion, the phonons' mean energy is 70 meV, and so the Huang–Rhys factor is 13. That makes the band 0.60 eV wide at half its height in the cold, and 0.65 eV at 300 K. The two states' parabolas cross 1.2 eV up, which is the classical barrier to capture without light. Any error in HSE06's gap passes into these energies.", "The closed shell at a charge of +1 came out unstable beside a stable open one, from whose structure it wasn't started. So a lower form or spin of it may have been missed, and its energy and levels aren't settled. By this method a hole also traps itself in the perfect crystal, by 0.62 eV, so no more than the rest of its depth binds it to the defect.", "These numbers aren't settled, and are only for information. With the Fermi level at the valence-band top, the formation energy came out at 1.92 eV at a charge of +1.", "O₂ is taken as no richer than at 1000 K and 1 bar, and all else is at 0 K. With the Fermi level less than 1.18 eV below the conduction-band bottom its energy is below zero, so it would form until it had pushed the Fermi level back.", "At one or more charges, the potentials at the distant atoms, on which the correction for the supercell's size is aligned, disagree among themselves. So that correction is unusually uncertain there, and the values that it's likeliest to spoil aren't given.", "With two or more holes, this defect may have a lower structure than the search found, since two O atoms can then bond, and not every pair was tried. So the values that this is likeliest to change aren't given, and the others are for the structures that were found."]}, "run_times": {"this_property": ["Our DFT code, r²SCAN single point (36 atoms, 24 k-points): 10 s on 16 vCPUs (AMD EPYC).", "Our DFT code, HSE06 single point with band energies (36 atoms, 12 k-points, bands at 3 k-points): 4.8 min on 16 vCPUs (AMD EPYC).", "Our DFT code, r²SCAN single point with band energies (36 atoms, 48 k-points, bands at 4 k-points): 17 s on 16 vCPUs (AMD EPYC).", "Our DFT code, r²SCAN DFPT Γ-point phonons, permittivity and Born charges with their ground state (36 atoms, 24 k-points, further k-points of its own for the field's response): 2.1 min on 16 vCPUs (AMD EPYC).", "pydefect, finite-size charge corrections, 31 runs: 2 to 6 s each on 4 vCPUs (AMD EPYC), summing to 93 s.", "Our DFT code, r²SCAN single point, 7 runs (108 atoms, 1 k-point): from 92 s to 4.2 min (spin-polarised) on 4 vCPUs (Intel Xeon), summing to 17 min.", "Our DFT code, r²SCAN single point with band energies (36 atoms, 48 k-points, bands at 13 k-points): 45 s on 4 vCPUs (AMD EPYC).", "Its runs, timed or not, include those on the perfect crystal, and any on an element, but not those behind its hull of competing phases."]}}